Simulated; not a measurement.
{"material": "amorphous Nb₂O₅ on 4H-SiC", "family": "amorphous insulators on GaN and silicon carbide", "design": {"channel": "4H-SiC", "host": "Nb", "guest": null, "share": 0.4, "nitrogen": 0}, "what": "one periodic stack of amorphous Nb₂O₅ and 4H-SiC(0001), with two interfaces", "formula": "Nb26C120H24O77Si120", "method": "Quenched from the melt with the learned potential PET-MAD, and partly relaxed in r²SCAN with the channel's inner planes held. The barriers use this stack's line-up, HSE06 edges for the channel, and dielectric-dependent PBE0 edges for the vibrating glass. The channel is two mirrored halves, whose backs are capped with hydrogen and face each other across a gap.", "check_against_measurements": {"summary": "Barriers for holes were compared with 18 photoemission values from three groups, mostly of simple oxides on GaN. A change of insulator within one group's values was 0.63 eV off, against 1.03 eV for predicting no change, but among the metal oxides alone it was hardly better than predicting no change. Barriers for electrons failed the same check (1.6 eV off, no better than no change), and oxynitrides, the interface's own dipole and the other properties are unchecked.", "properties": {"barrier for holes": {"bar": "missed, with an error in a change of 0.63 eV, where 0.5 was allowed and predicting no change gives 1.03", "least_change_taken_as_resolved": "0.65 eV"}}, "failed": {"barrier for electrons": "an error in a change of 1.63 eV, against a bar of 0.50 and 1.60 for predicting no change"}}, "caveats": ["The hybrid's gaps of these glasses can miss those of real films by about 2 eV either way. Silica's is 9.9 eV against a measured 8.9 (Afanas'ev and Stesmans, 2000), and MgO's barriers on GaN are 2.3 eV for holes and 0.1 for electrons, against a measured 1.2 and 2.8 (Supardan and colleagues, 2019)."], "caution": "Some of these results are doubtful; see the notes after them.", "quench_ps": 13.8, "barriers_ev": {"electrons": -0.035, "holes": 2.165}, "r2scan_gap_at_one_k_point_ev": 1.883, "largest_force_left_ev_angstrom": 0.114, "structure_from_learned_potential": {"lattice_angstrom": [[9.228, 5.328, 0.0], [-9.228, 5.328, 0.0], [0.0, 0.0, 49.428]], "sites_fractional": [["Si", 0.0011, 0.5015, 0.5533], ["Si", 0.1707, 0.8378, 0.5542], ["Si", 1.0, 0.0011, 0.5547], ["Si", 0.1694, 0.338, 0.5546], ["Si", 0.3348, 0.6678, 0.5534], ["Si", 0.3338, 0.171, 0.5539], ["Si", 0.501, 0.5035, 0.5548], ["Si", 0.6652, 0.834, 0.5539], ["Si", 0.5008, 0.0021, 0.5545], ["Si", 0.6635, 0.3311, 0.555], ["Si", 0.8371, 0.674, 0.5563], ["Si", 0.8335, 0.1698, 0.5546], ["C", 0.1682, 0.6691, 0.5413], ["C", 0.3359, 0.0049, 0.5416], ["C", 0.1657, 0.1689, 0.5421], ["C", 0.3354, 0.5021, 0.5411], ["C", 0.4999, 0.8352, 0.5413], ["C", 0.5008, 0.3371, 0.5418], ["C", 0.6685, 0.6683, 0.5421], ["C", 0.8331, 0.0018, 0.5422], ["C", 0.6669, 0.1674, 0.5414], ["C", 0.8323, 0.5025, 0.5432], ["C", 0.0026, 0.836, 0.5419], ["C", 0.0012, 0.3343, 0.5415], ["Si", 0.1669, 0.6671, 0.5033], ["Si", 0.3339, 0.001, 0.5035], ["Si", 0.1662, 0.1669, 0.5037], ["Si", 0.3337, 0.5002, 0.5033], ["Si", 0.5, 0.8337, 0.5034], ["Si", 0.5002, 0.3341, 0.5036], ["Si", 0.667, 0.6666, 0.5038], ["Si", 0.8331, 0.0003, 0.5038], ["Si", 0.6665, 0.1666, 0.5035], ["Si", 0.8328, 0.5006, 0.5042], ["Si", 0.0003, 0.8336, 0.5038], ["Si", 0.0002, 0.3332, 0.5035], ["C", 0.1667, 0.5, 0.4909], ["C", 0.3333, 0.8333, 0.4909], ["C", 0.1667, 1.0, 0.4909], ["C", 0.3333, 0.3333, 0.4909], ["C", 0.5, 0.6667, 0.4909], ["C", 0.5, 0.1667, 0.4909], ["C", 0.6667, 0.5, 0.4909], ["C", 0.8333, 0.8333, 0.4909], ["C", 0.6667, 1.0, 0.4909], ["C", 0.8333, 0.3333, 0.4909], ["C", 0.0, 0.6667, 0.4909], ["C", 0.0, 0.1667, 0.4909], ["Si", 0.1667, 0.5, 0.4526], ["Si", 0.3333, 0.8333, 0.4526], ["Si", 0.1667, 1.0, 0.4526], ["Si", 0.3333, 0.3333, 0.4526], ["Si", 0.5, 0.6667, 0.4526], ["Si", 0.5, 0.1667, 0.4526], ["Si", 0.6667, 0.5, 0.4526], ["Si", 0.8333, 0.8333, 0.4526], ["Si", 0.6667, 1.0, 0.4526], ["Si", 0.8333, 0.3333, 0.4526], ["Si", 0.0, 0.6667, 0.4526], ["Si", 0.0, 0.1667, 0.4526], ["C", 0.1667, 0.6667, 0.4398], ["C", 0.3333, 0.0, 0.4398], ["C", 0.1667, 0.1667, 0.4398], ["C", 0.3333, 0.5, 0.4398], ["C", 0.5, 0.8333, 0.4398], ["C", 0.5, 0.3333, 0.4398], ["C", 0.6667, 0.6667, 0.4398], ["C", 0.8333, 0.0, 0.4398], ["C", 0.6667, 0.1667, 0.4398], ["C", 0.8333, 0.5, 0.4398], ["C", 0.0, 0.8333, 0.4398], ["C", 0.0, 0.3333, 0.4398], ["Si", 0.1667, 0.6667, 0.4016], ["Si", 0.3333, 0.0, 0.4016], ["Si", 0.1667, 0.1667, 0.4016], ["Si", 0.3333, 0.5, 0.4016], ["Si", 0.5, 0.8333, 0.4016], ["Si", 0.5, 0.3333, 0.4016], ["Si", 0.6667, 0.6667, 0.4016], ["Si", 0.8333, 0.0, 0.4016], ["Si", 0.6667, 0.1667, 0.4016], ["Si", 0.8333, 0.5, 0.4016], ["Si", 0.0, 0.8333, 0.4016], ["Si", 0.0, 0.3333, 0.4016], ["C", 1.0, 0.5, 0.389], ["C", 0.1667, 0.8333, 0.389], ["C", 0.0, 0.0, 0.389], ["C", 0.1667, 0.3333, 0.389], ["C", 0.3333, 0.6667, 0.389], ["C", 0.3333, 0.1667, 0.389], ["C", 0.5, 0.5, 0.389], ["C", 0.6667, 0.8333, 0.389], ["C", 0.5, 1.0, 0.389], ["C", 0.6667, 0.3333, 0.389], ["C", 0.8333, 0.6667, 0.389], ["C", 0.8333, 0.1667, 0.389], ["Si", 1.0, 0.5, 0.3507], ["Si", 0.1667, 0.8333, 0.3507], ["Si", 0.0, 0.0, 0.3507], ["Si", 0.1667, 0.3333, 0.3507], ["Si", 0.3333, 0.6667, 0.3507], ["Si", 0.3333, 0.1667, 0.3507], ["Si", 0.5, 0.5, 0.3507], ["Si", 0.6667, 0.8333, 0.3507], ["Si", 0.5, 1.0, 0.3507], ["Si", 0.6667, 0.3333, 0.3507], ["Si", 0.8333, 0.6667, 0.3507], ["Si", 0.8333, 0.1667, 0.3507], ["C", 0.1667, 0.6667, 0.3379], ["C", 0.3333, 0.0, 0.3379], ["C", 0.1667, 0.1667, 0.3379], ["C", 0.3333, 0.5, 0.3379], ["C", 0.5, 0.8333, 0.3379], ["C", 0.5, 0.3333, 0.3379], ["C", 0.6667, 0.6667, 0.3379], ["C", 0.8333, 0.0, 0.3379], ["C", 0.6667, 0.1667, 0.3379], ["C", 0.8333, 0.5, 0.3379], ["C", 0.0, 0.8333, 0.3379], ["C", 0.0, 0.3333, 0.3379], ["H", 0.1667, 0.6667, 0.3163], ["H", 0.3333, 0.0, 0.3163], ["H", 0.1667, 0.1667, 0.3163], ["H", 0.3333, 0.5, 0.3163], ["H", 0.5, 0.8333, 0.3163], ["H", 0.5, 0.3333, 0.3163], ["H", 0.6667, 0.6667, 0.3163], ["H", 0.8333, 0.0, 0.3163], ["H", 0.6667, 0.1667, 0.3163], ["H", 0.8333, 0.5, 0.3163], ["H", 0.0, 0.8333, 0.3163], ["H", 0.0, 0.3333, 0.3163], ["Si", 0.0017, 0.5058, 0.9997], ["Si", 0.1696, 0.8356, 0.9998], ["Si", 0.0014, 0.0045, 0.9997], ["Si", 0.1676, 0.3355, 0.9999], ["Si", 0.3342, 0.6675, 0.0019], ["Si", 0.3373, 0.1755, 0.9977], ["Si", 0.5011, 0.5025, 0.9999], ["Si", 0.671, 0.8356, 0.9999], ["Si", 0.499, 1.0, 0.9987], ["Si", 0.6696, 0.3364, 0.9994], ["Si", 0.837, 0.6707, 0.9998], ["Si", 0.8352, 0.1709, 0.9991], ["C", 0.1682, 0.6692, 0.0134], ["C", 0.3353, 0.0056, 0.0112], ["C", 0.1691, 0.1695, 0.0122], ["C", 0.3339, 0.5008, 0.0129], ["C", 0.5028, 0.8357, 0.0124], ["C", 0.5028, 0.3366, 0.0122], ["C", 0.6688, 0.6683, 0.0124], ["C", 0.835, 0.0043, 0.0126], ["C", 0.6664, 0.1667, 0.0116], ["C", 0.8348, 0.5034, 0.0127], ["C", 0.0031, 0.8376, 0.0123], ["C", 0.0014, 0.3373, 0.0121], ["Si", 0.1665, 0.6669, 0.0512], ["Si", 0.3338, 0.0015, 0.0502], ["Si", 0.1673, 0.1669, 0.0506], ["Si", 0.3332, 0.4997, 0.0511], ["Si", 0.5009, 0.8343, 0.0508], ["Si", 0.5004, 0.3336, 0.0505], ["Si", 0.6671, 0.6667, 0.0508], ["Si", 0.8336, 0.001, 0.0508], ["Si", 0.6664, 0.1663, 0.0504], ["Si", 0.8334, 0.5006, 0.0508], ["Si", 0.0007, 0.8342, 0.0507], ["Si", 0.0002, 0.334, 0.0506], ["C", 0.1667, 0.5, 0.0636], ["C", 0.3333, 0.8333, 0.0636], ["C", 0.1667, 1.0, 0.0636], ["C", 0.3333, 0.3333, 0.0636], ["C", 0.5, 0.6667, 0.0636], ["C", 0.5, 0.1667, 0.0636], ["C", 0.6667, 0.5, 0.0636], ["C", 0.8333, 0.8333, 0.0636], ["C", 0.6667, 1.0, 0.0636], ["C", 0.8333, 0.3333, 0.0636], ["C", 0.0, 0.6667, 0.0636], ["C", 0.0, 0.1667, 0.0636], ["Si", 0.1667, 0.5, 0.1019], ["Si", 0.3333, 0.8333, 0.1019], ["Si", 0.1667, 1.0, 0.1019], ["Si", 0.3333, 0.3333, 0.1019], ["Si", 0.5, 0.6667, 0.1019], ["Si", 0.5, 0.1667, 0.1019], ["Si", 0.6667, 0.5, 0.1019], ["Si", 0.8333, 0.8333, 0.1019], ["Si", 0.6667, 1.0, 0.1019], ["Si", 0.8333, 0.3333, 0.1019], ["Si", 0.0, 0.6667, 0.1019], ["Si", 0.0, 0.1667, 0.1019], ["C", 0.1667, 0.6667, 0.1146], ["C", 0.3333, 0.0, 0.1146], ["C", 0.1667, 0.1667, 0.1146], ["C", 0.3333, 0.5, 0.1146], ["C", 0.5, 0.8333, 0.1146], ["C", 0.5, 0.3333, 0.1146], ["C", 0.6667, 0.6667, 0.1146], ["C", 0.8333, 0.0, 0.1146], ["C", 0.6667, 0.1667, 0.1146], ["C", 0.8333, 0.5, 0.1146], ["C", 0.0, 0.8333, 0.1146], ["C", 0.0, 0.3333, 0.1146], ["Si", 0.1667, 0.6667, 0.1528], ["Si", 0.3333, 0.0, 0.1528], ["Si", 0.1667, 0.1667, 0.1528], ["Si", 0.3333, 0.5, 0.1528], ["Si", 0.5, 0.8333, 0.1528], ["Si", 0.5, 0.3333, 0.1528], ["Si", 0.6667, 0.6667, 0.1528], ["Si", 0.8333, 0.0, 0.1528], ["Si", 0.6667, 0.1667, 0.1528], ["Si", 0.8333, 0.5, 0.1528], ["Si", 0.0, 0.8333, 0.1528], ["Si", 0.0, 0.3333, 0.1528], ["C", 1.0, 0.5, 0.1654], ["C", 0.1667, 0.8333, 0.1654], ["C", 0.0, 0.0, 0.1654], ["C", 0.1667, 0.3333, 0.1654], ["C", 0.3333, 0.6667, 0.1654], ["C", 0.3333, 0.1667, 0.1654], ["C", 0.5, 0.5, 0.1654], ["C", 0.6667, 0.8333, 0.1654], ["C", 0.5, 1.0, 0.1654], ["C", 0.6667, 0.3333, 0.1654], ["C", 0.8333, 0.6667, 0.1654], ["C", 0.8333, 0.1667, 0.1654], ["Si", 1.0, 0.5, 0.2038], ["Si", 0.1667, 0.8333, 0.2038], ["Si", 0.0, 0.0, 0.2038], ["Si", 0.1667, 0.3333, 0.2038], ["Si", 0.3333, 0.6667, 0.2038], ["Si", 0.3333, 0.1667, 0.2038], ["Si", 0.5, 0.5, 0.2038], ["Si", 0.6667, 0.8333, 0.2038], ["Si", 0.5, 1.0, 0.2038], ["Si", 0.6667, 0.3333, 0.2038], ["Si", 0.8333, 0.6667, 0.2038], ["Si", 0.8333, 0.1667, 0.2038], ["C", 0.1667, 0.6667, 0.2165], ["C", 0.3333, 0.0, 0.2165], ["C", 0.1667, 0.1667, 0.2165], ["C", 0.3333, 0.5, 0.2165], ["C", 0.5, 0.8333, 0.2165], ["C", 0.5, 0.3333, 0.2165], ["C", 0.6667, 0.6667, 0.2165], ["C", 0.8333, 0.0, 0.2165], ["C", 0.6667, 0.1667, 0.2165], ["C", 0.8333, 0.5, 0.2165], ["C", 0.0, 0.8333, 0.2165], ["C", 0.0, 0.3333, 0.2165], ["H", 0.1667, 0.6667, 0.2382], ["H", 0.3333, 0.0, 0.2382], ["H", 0.1667, 0.1667, 0.2382], ["H", 0.3333, 0.5, 0.2382], ["H", 0.5, 0.8333, 0.2382], ["H", 0.5, 0.3333, 0.2382], ["H", 0.6667, 0.6667, 0.2382], ["H", 0.8333, 0.0, 0.2382], ["H", 0.6667, 0.1667, 0.2382], ["H", 0.8333, 0.5, 0.2382], ["H", 0.0, 0.8333, 0.2382], ["H", 0.0, 0.3333, 0.2382], ["O", 0.681, 0.3343, 0.9666], ["O", 0.4856, 0.4967, 0.967], ["O", 0.875, 0.0093, 0.9213], ["Nb", 0.1526, 0.5111, 0.6115], ["O", 0.0325, 0.8815, 0.6406], ["O", 0.1239, 0.4803, 0.8595], ["O", 0.5001, 0.323, 0.7112], ["O", 0.696, 0.7246, 0.6328], ["O", 0.6949, 0.2304, 0.8247], ["O", 0.3492, 0.4569, 0.8321], ["O", 0.4897, 0.435, 0.911], ["O", 0.4966, 0.9971, 0.5877], ["O", 0.9962, 0.2312, 0.8263], ["O", 0.3338, 0.1902, 0.5869], ["O", 0.5094, 0.0506, 0.7792], ["O", 0.1891, 0.6798, 0.6285], ["O", 0.3692, 0.5635, 0.7265], ["O", 0.9964, 0.5185, 0.9667], ["Nb", 0.3576, 0.359, 0.9398], ["O", 0.4801, 0.9765, 0.9652], ["O", 0.9921, 0.9935, 0.5876], ["O", 0.229, 0.5704, 0.6849], ["O", 0.6638, 0.2031, 0.9159], ["O", 0.5926, 0.8678, 0.8057], ["Nb", 0.7961, 0.3173, 0.9375], ["O", 0.8221, 0.3679, 0.632], ["O", 0.6476, 0.3068, 0.5874], ["O", 0.9015, 0.0175, 0.6389], ["O", 0.5046, 0.6777, 0.8661], ["O", 0.4996, 0.4445, 0.7587], ["O", 0.0148, 0.4987, 0.5862], ["O", 0.6733, 0.6631, 0.7154], ["Nb", 0.0447, 0.0549, 0.6653], ["O", 0.6542, 0.0662, 0.6413], ["O", 0.4103, 0.244, 0.8066], ["O", 0.9989, 0.4457, 0.8029], ["O", 0.5564, 0.6093, 0.8028], ["Nb", 0.4038, 0.4086, 0.794], ["O", 0.9184, 0.9353, 0.6932], ["O", 0.9655, 0.3051, 0.9213], ["O", 0.3221, 0.5162, 0.9237], ["O", 0.1681, 0.3285, 0.9665], ["Nb", 0.4771, 0.6847, 0.8273], ["O", 0.4805, 0.3237, 0.6394], ["Nb", 0.6132, 0.9477, 0.7711], ["O", 0.8288, 0.1791, 0.5876], ["O", 0.2296, 0.373, 0.7852], ["O", 0.3354, 0.6721, 0.9683], ["O", 0.3378, 0.6655, 0.5868], ["O", 0.5852, 0.8097, 0.6848], ["Nb", 0.4974, 0.497, 0.7227], ["O", 0.3942, 0.9846, 0.8346], ["O", 0.4701, 0.8389, 0.7453], ["O", 0.7316, 0.0586, 0.7018], ["Nb", 0.8634, 0.255, 0.8069], ["O", 0.1923, 0.7336, 0.9211], ["O", 0.7915, 0.1387, 0.7759], ["O", 0.1938, 0.216, 0.6366], ["O", 0.8467, 0.1857, 0.9657], ["Nb", 0.0125, 0.186, 0.9388], ["O", 0.6821, 0.7144, 0.916], ["Nb", 0.4903, 0.6225, 0.9035], ["O", 0.1919, 0.8494, 0.5868], ["O", 0.1741, 0.8204, 0.9668], ["Nb", 0.4299, 0.24, 0.677], ["O", 0.5544, 0.1668, 0.6785], ["O", 0.4813, 0.7976, 0.9173], ["Nb", 0.3346, 0.872, 0.6143], ["Nb", 0.894, 0.8581, 0.6169], ["O", 0.9888, 0.0091, 0.9664], ["Nb", 0.5292, 0.6897, 0.6154], ["O", 0.3458, 0.2048, 0.9647], ["Nb", 0.2163, 0.4155, 0.6685], ["Nb", 0.3625, 0.8096, 0.9429], ["Nb", 0.7372, 0.8731, 0.7101], ["Nb", 0.3249, 0.7236, 0.7166], ["O", 0.8758, 0.5098, 0.9209], ["O", 0.4931, 0.5066, 0.5885], ["O", 0.0749, 0.3862, 0.6396], ["O", 0.8495, 0.7034, 0.5889], ["O", 0.1818, 0.2171, 0.9213], ["O", 0.1856, 0.3577, 0.5877], ["O", 0.3874, 0.4188, 0.6816], ["O", 0.167, 0.6973, 0.73], ["O", 0.6873, 0.833, 0.9669], ["Nb", 0.3471, 0.3199, 0.6145], ["Nb", 0.7155, 0.2152, 0.6141], ["O", 0.7412, 0.9097, 0.7473], ["O", 0.3554, 0.0075, 0.6359], ["Nb", 0.1569, 0.4453, 0.8276], ["O", 0.2395, 0.0943, 0.6793], ["O", 0.4719, 0.807, 0.6309], ["Nb", 0.4946, 0.1247, 0.813], ["O", 0.3475, 0.5081, 0.6304], ["O", 0.3906, 0.8839, 0.6909], ["O", 0.9733, 0.8099, 0.9233], ["Nb", 0.827, 0.8396, 0.9404], ["O", 0.654, 0.8208, 0.5869], ["Nb", 0.582, 0.9984, 0.677], ["O", 0.8542, 0.6892, 0.9664], ["O", 0.0762, 0.2321, 0.6825], ["O", 0.3026, 0.657, 0.8166], ["Nb", 0.0121, 0.6736, 0.9394]]}, "structure_after_r2scan": {"lattice_angstrom": [[9.228, 5.328, 0.0], [-9.228, 5.328, 0.0], [0.0, 0.0, 49.428]], "sites_fractional": [["Si", 0.9999, 0.4982, 0.5534], ["Si", 0.1682, 0.8335, 0.5541], ["Si", 0.9976, 0.9969, 0.5547], ["Si", 0.1675, 0.3339, 0.5544], ["Si", 0.3336, 0.6646, 0.5536], ["Si", 0.3316, 0.1672, 0.554], ["Si", 0.499, 0.499, 0.5548], ["Si", 0.6639, 0.8301, 0.5543], ["Si", 0.4986, 0.9982, 0.5547], ["Si", 0.6618, 0.3276, 0.5551], ["Si", 0.8342, 0.6677, 0.5554], ["Si", 0.8318, 0.1666, 0.555], ["C", 0.167, 0.6661, 0.5415], ["C", 0.3338, 0.0013, 0.5419], ["C", 0.1637, 0.1651, 0.5422], ["C", 0.3338, 0.4991, 0.5413], ["C", 0.499, 0.8322, 0.5418], ["C", 0.499, 0.3334, 0.542], ["C", 0.6663, 0.6648, 0.5421], ["C", 0.8313, 0.9986, 0.5426], ["C", 0.6651, 0.164, 0.5417], ["C", 0.8311, 0.4982, 0.5431], ["C", 0.0007, 0.8323, 0.5419], ["C", 0.9996, 0.3312, 0.5417], ["Si", 0.1668, 0.6666, 0.5034], ["Si", 0.3336, 0.0005, 0.5036], ["Si", 0.1658, 0.1662, 0.5037], ["Si", 0.3335, 0.4998, 0.5034], ["Si", 0.4999, 0.8332, 0.5035], ["Si", 0.5, 0.3335, 0.5037], ["Si", 0.6664, 0.666, 0.5038], ["Si", 0.8327, 0.9998, 0.5039], ["Si", 0.6662, 0.1659, 0.5037], ["Si", 0.8326, 0.4997, 0.5041], ["Si", 0.0001, 0.8331, 0.5037], ["Si", 0.9999, 0.3326, 0.5035], ["C", 0.1667, 0.5, 0.4909], ["C", 0.3333, 0.8333, 0.4909], ["C", 0.1667, 1.0, 0.4909], ["C", 0.3333, 0.3333, 0.4909], ["C", 0.5, 0.6667, 0.4909], ["C", 0.5, 0.1667, 0.4909], ["C", 0.6667, 0.5, 0.4909], ["C", 0.8333, 0.8333, 0.4909], ["C", 0.6667, 1.0, 0.4909], ["C", 0.8333, 0.3333, 0.4909], ["C", 0.0, 0.6667, 0.4909], ["C", 0.0, 0.1667, 0.4909], ["Si", 0.1667, 0.5, 0.4526], ["Si", 0.3333, 0.8333, 0.4526], ["Si", 0.1667, 1.0, 0.4526], ["Si", 0.3333, 0.3333, 0.4526], ["Si", 0.5, 0.6667, 0.4526], ["Si", 0.5, 0.1667, 0.4526], ["Si", 0.6667, 0.5, 0.4526], ["Si", 0.8333, 0.8333, 0.4526], ["Si", 0.6667, 1.0, 0.4526], ["Si", 0.8333, 0.3333, 0.4526], ["Si", 0.0, 0.6667, 0.4526], ["Si", 0.0, 0.1667, 0.4526], ["C", 0.1667, 0.6667, 0.4398], ["C", 0.3333, 0.0, 0.4398], ["C", 0.1667, 0.1667, 0.4398], ["C", 0.3333, 0.5, 0.4398], ["C", 0.5, 0.8333, 0.4398], ["C", 0.5, 0.3333, 0.4398], ["C", 0.6667, 0.6667, 0.4398], ["C", 0.8333, 0.0, 0.4398], ["C", 0.6667, 0.1667, 0.4398], ["C", 0.8333, 0.5, 0.4398], ["C", 0.0, 0.8333, 0.4398], ["C", 0.0, 0.3333, 0.4398], ["Si", 0.1667, 0.6667, 0.4016], ["Si", 0.3333, 0.0, 0.4016], ["Si", 0.1667, 0.1667, 0.4016], ["Si", 0.3333, 0.5, 0.4016], ["Si", 0.5, 0.8333, 0.4016], ["Si", 0.5, 0.3333, 0.4016], ["Si", 0.6667, 0.6667, 0.4016], ["Si", 0.8333, 0.0, 0.4016], ["Si", 0.6667, 0.1667, 0.4016], ["Si", 0.8333, 0.5, 0.4016], ["Si", 0.0, 0.8333, 0.4016], ["Si", 0.0, 0.3333, 0.4016], ["C", 1.0, 0.5, 0.389], ["C", 0.1667, 0.8333, 0.389], ["C", 0.0, 0.0, 0.389], ["C", 0.1667, 0.3333, 0.389], ["C", 0.3333, 0.6667, 0.389], ["C", 0.3333, 0.1667, 0.389], ["C", 0.5, 0.5, 0.389], ["C", 0.6667, 0.8333, 0.389], ["C", 0.5, 1.0, 0.389], ["C", 0.6667, 0.3333, 0.389], ["C", 0.8333, 0.6667, 0.389], ["C", 0.8333, 0.1667, 0.389], ["Si", 1.0, 0.5, 0.3507], ["Si", 0.1667, 0.8333, 0.3507], ["Si", 0.0, 0.0, 0.3507], ["Si", 0.1667, 0.3333, 0.3507], ["Si", 0.3333, 0.6667, 0.3507], ["Si", 0.3333, 0.1667, 0.3507], ["Si", 0.5, 0.5, 0.3507], ["Si", 0.6667, 0.8333, 0.3507], ["Si", 0.5, 1.0, 0.3507], ["Si", 0.6667, 0.3333, 0.3507], ["Si", 0.8333, 0.6667, 0.3507], ["Si", 0.8333, 0.1667, 0.3507], ["C", 0.1667, 0.6667, 0.3379], ["C", 0.3333, 0.0, 0.3379], ["C", 0.1667, 0.1667, 0.3379], ["C", 0.3333, 0.5, 0.3379], ["C", 0.5, 0.8333, 0.3379], ["C", 0.5, 0.3333, 0.3379], ["C", 0.6667, 0.6667, 0.3379], ["C", 0.8333, 0.0, 0.3379], ["C", 0.6667, 0.1667, 0.3379], ["C", 0.8333, 0.5, 0.3379], ["C", 0.0, 0.8333, 0.3379], ["C", 0.0, 0.3333, 0.3379], ["H", 0.1667, 0.6667, 0.3163], ["H", 0.3333, 0.0, 0.3163], ["H", 0.1667, 0.1667, 0.3163], ["H", 0.3333, 0.5, 0.3163], ["H", 0.5, 0.8333, 0.3163], ["H", 0.5, 0.3333, 0.3163], ["H", 0.6667, 0.6667, 0.3163], ["H", 0.8333, 0.0, 0.3163], ["H", 0.6667, 0.1667, 0.3163], ["H", 0.8333, 0.5, 0.3163], ["H", 0.0, 0.8333, 0.3163], ["H", 0.0, 0.3333, 0.3163], ["Si", 0.0001, 0.5041, 1.0], ["Si", 0.1678, 0.8334, 0.9999], ["Si", 0.9992, 0.002, 0.9998], ["Si", 0.1658, 0.3329, 0.0002], ["Si", 0.3327, 0.6656, 0.0019], ["Si", 0.3354, 0.172, 0.9986], ["Si", 0.4989, 0.4999, 0.0002], ["Si", 0.669, 0.8334, 0.0003], ["Si", 0.4974, 0.9975, 0.999], ["Si", 0.6683, 0.3343, 0.9998], ["Si", 0.8349, 0.6686, 0.0001], ["Si", 0.8337, 0.1688, 0.9996], ["C", 0.1672, 0.6677, 0.0134], ["C", 0.3338, 0.003, 0.0114], ["C", 0.1672, 0.167, 0.0124], ["C", 0.3322, 0.4991, 0.013], ["C", 0.5013, 0.8336, 0.0125], ["C", 0.5017, 0.3347, 0.0124], ["C", 0.6668, 0.666, 0.0125], ["C", 0.8334, 0.0022, 0.0128], ["C", 0.665, 0.1647, 0.0118], ["C", 0.8333, 0.5017, 0.0128], ["C", 0.0016, 0.8357, 0.0123], ["C", 0.0003, 0.3359, 0.0122], ["Si", 0.1663, 0.6665, 0.0512], ["Si", 0.3334, 0.001, 0.0503], ["Si", 0.1668, 0.1663, 0.0506], ["Si", 0.3328, 0.4994, 0.0511], ["Si", 0.5006, 0.8338, 0.0509], ["Si", 0.5003, 0.3334, 0.0506], ["Si", 0.6667, 0.666, 0.0508], ["Si", 0.8333, 0.0006, 0.0508], ["Si", 0.666, 0.1657, 0.0505], ["Si", 0.8331, 0.5004, 0.0508], ["Si", 0.0005, 0.8339, 0.0507], ["Si", 0.0001, 0.3339, 0.0507], ["C", 0.1667, 0.5, 0.0636], ["C", 0.3333, 0.8333, 0.0636], ["C", 0.1667, 1.0, 0.0636], ["C", 0.3333, 0.3333, 0.0636], ["C", 0.5, 0.6667, 0.0636], ["C", 0.5, 0.1667, 0.0636], ["C", 0.6667, 0.5, 0.0636], ["C", 0.8333, 0.8333, 0.0636], ["C", 0.6667, 1.0, 0.0636], ["C", 0.8333, 0.3333, 0.0636], ["C", 0.0, 0.6667, 0.0636], ["C", 0.0, 0.1667, 0.0636], ["Si", 0.1667, 0.5, 0.1019], ["Si", 0.3333, 0.8333, 0.1019], ["Si", 0.1667, 1.0, 0.1019], ["Si", 0.3333, 0.3333, 0.1019], ["Si", 0.5, 0.6667, 0.1019], ["Si", 0.5, 0.1667, 0.1019], ["Si", 0.6667, 0.5, 0.1019], ["Si", 0.8333, 0.8333, 0.1019], ["Si", 0.6667, 1.0, 0.1019], ["Si", 0.8333, 0.3333, 0.1019], ["Si", 0.0, 0.6667, 0.1019], ["Si", 0.0, 0.1667, 0.1019], ["C", 0.1667, 0.6667, 0.1146], ["C", 0.3333, 0.0, 0.1146], ["C", 0.1667, 0.1667, 0.1146], ["C", 0.3333, 0.5, 0.1146], ["C", 0.5, 0.8333, 0.1146], ["C", 0.5, 0.3333, 0.1146], ["C", 0.6667, 0.6667, 0.1146], ["C", 0.8333, 0.0, 0.1146], ["C", 0.6667, 0.1667, 0.1146], ["C", 0.8333, 0.5, 0.1146], ["C", 0.0, 0.8333, 0.1146], ["C", 0.0, 0.3333, 0.1146], ["Si", 0.1667, 0.6667, 0.1528], ["Si", 0.3333, 0.0, 0.1528], ["Si", 0.1667, 0.1667, 0.1528], ["Si", 0.3333, 0.5, 0.1528], ["Si", 0.5, 0.8333, 0.1528], ["Si", 0.5, 0.3333, 0.1528], ["Si", 0.6667, 0.6667, 0.1528], ["Si", 0.8333, 0.0, 0.1528], ["Si", 0.6667, 0.1667, 0.1528], ["Si", 0.8333, 0.5, 0.1528], ["Si", 0.0, 0.8333, 0.1528], ["Si", 0.0, 0.3333, 0.1528], ["C", 1.0, 0.5, 0.1654], ["C", 0.1667, 0.8333, 0.1654], ["C", 0.0, 0.0, 0.1654], ["C", 0.1667, 0.3333, 0.1654], ["C", 0.3333, 0.6667, 0.1654], ["C", 0.3333, 0.1667, 0.1654], ["C", 0.5, 0.5, 0.1654], ["C", 0.6667, 0.8333, 0.1654], ["C", 0.5, 1.0, 0.1654], ["C", 0.6667, 0.3333, 0.1654], ["C", 0.8333, 0.6667, 0.1654], ["C", 0.8333, 0.1667, 0.1654], ["Si", 1.0, 0.5, 0.2038], ["Si", 0.1667, 0.8333, 0.2038], ["Si", 0.0, 0.0, 0.2038], ["Si", 0.1667, 0.3333, 0.2038], ["Si", 0.3333, 0.6667, 0.2038], ["Si", 0.3333, 0.1667, 0.2038], ["Si", 0.5, 0.5, 0.2038], ["Si", 0.6667, 0.8333, 0.2038], ["Si", 0.5, 1.0, 0.2038], ["Si", 0.6667, 0.3333, 0.2038], ["Si", 0.8333, 0.6667, 0.2038], ["Si", 0.8333, 0.1667, 0.2038], ["C", 0.1667, 0.6667, 0.2165], ["C", 0.3333, 0.0, 0.2165], ["C", 0.1667, 0.1667, 0.2165], ["C", 0.3333, 0.5, 0.2165], ["C", 0.5, 0.8333, 0.2165], ["C", 0.5, 0.3333, 0.2165], ["C", 0.6667, 0.6667, 0.2165], ["C", 0.8333, 0.0, 0.2165], ["C", 0.6667, 0.1667, 0.2165], ["C", 0.8333, 0.5, 0.2165], ["C", 0.0, 0.8333, 0.2165], ["C", 0.0, 0.3333, 0.2165], ["H", 0.1667, 0.6667, 0.2382], ["H", 0.3333, 0.0, 0.2382], ["H", 0.1667, 0.1667, 0.2382], ["H", 0.3333, 0.5, 0.2382], ["H", 0.5, 0.8333, 0.2382], ["H", 0.5, 0.3333, 0.2382], ["H", 0.6667, 0.6667, 0.2382], ["H", 0.8333, 0.0, 0.2382], ["H", 0.6667, 0.1667, 0.2382], ["H", 0.8333, 0.5, 0.2382], ["H", 0.0, 0.8333, 0.2382], ["H", 0.0, 0.3333, 0.2382], ["O", 0.6791, 0.3303, 0.9671], ["O", 0.4813, 0.4907, 0.9672], ["O", 0.8632, 0.0035, 0.9222], ["Nb", 0.1486, 0.4979, 0.6113], ["O", 0.0183, 0.8558, 0.6392], ["O", 0.0821, 0.4211, 0.8598], ["O", 0.4946, 0.2932, 0.7057], ["O", 0.6824, 0.6976, 0.6321], ["O", 0.6489, 0.1773, 0.8232], ["O", 0.3057, 0.3986, 0.8319], ["O", 0.4841, 0.4246, 0.912], ["O", 0.4903, 0.9886, 0.5881], ["O", 0.9415, 0.1744, 0.8271], ["O", 0.328, 0.1814, 0.5872], ["O", 0.4633, 0.9819, 0.7797], ["O", 0.1905, 0.6668, 0.6292], ["O", 0.3325, 0.516, 0.7259], ["O", 0.9947, 0.5173, 0.967], ["Nb", 0.3523, 0.3483, 0.9409], ["O", 0.4786, 0.9716, 0.9655], ["O", 0.9881, 0.9838, 0.5879], ["O", 0.1782, 0.5115, 0.6857], ["O", 0.6608, 0.1916, 0.9175], ["O", 0.5495, 0.7939, 0.8021], ["Nb", 0.7943, 0.3129, 0.9381], ["O", 0.8148, 0.3582, 0.633], ["O", 0.6452, 0.3047, 0.5876], ["O", 0.8797, 0.9858, 0.6391], ["O", 0.475, 0.6334, 0.8647], ["O", 0.4214, 0.3549, 0.755], ["O", 0.0143, 0.4949, 0.5864], ["O", 0.63, 0.6119, 0.7174], ["Nb", 0.0178, 0.0063, 0.6663], ["O", 0.6391, 0.0603, 0.6406], ["O", 0.3581, 0.1785, 0.8063], ["O", 0.9585, 0.3947, 0.8031], ["O", 0.5028, 0.5335, 0.7997], ["Nb", 0.3495, 0.3383, 0.7914], ["O", 0.8891, 0.878, 0.6922], ["O", 0.9663, 0.3042, 0.9224], ["O", 0.3142, 0.5043, 0.9239], ["O", 0.1654, 0.323, 0.9668], ["Nb", 0.4337, 0.6165, 0.826], ["O", 0.4692, 0.2951, 0.6393], ["Nb", 0.5751, 0.8903, 0.7693], ["O", 0.8274, 0.1748, 0.5881], ["O", 0.1717, 0.3067, 0.7867], ["O", 0.3321, 0.6684, 0.9682], ["O", 0.3376, 0.6619, 0.5875], ["O", 0.5503, 0.7469, 0.6827], ["Nb", 0.4539, 0.4426, 0.7202], ["O", 0.3578, 0.9297, 0.8358], ["O", 0.4418, 0.7899, 0.7421], ["O", 0.6966, 0.9965, 0.6969], ["Nb", 0.8194, 0.2045, 0.8058], ["O", 0.1859, 0.7241, 0.9216], ["O", 0.7497, 0.0831, 0.7755], ["O", 0.1837, 0.1987, 0.6372], ["O", 0.8448, 0.1821, 0.9662], ["Nb", 0.0079, 0.1786, 0.9393], ["O", 0.6718, 0.7027, 0.9166], ["Nb", 0.4782, 0.6067, 0.9034], ["O", 0.186, 0.8397, 0.5871], ["O", 0.1719, 0.8182, 0.9669], ["Nb", 0.4092, 0.1878, 0.6745], ["O", 0.5089, 0.0944, 0.68], ["O", 0.4722, 0.7837, 0.9175], ["Nb", 0.3272, 0.8592, 0.6136], ["Nb", 0.8828, 0.8408, 0.615], ["O", 0.9854, 0.0053, 0.9666], ["Nb", 0.522, 0.6739, 0.6151], ["O", 0.343, 0.1978, 0.9654], ["Nb", 0.1743, 0.362, 0.6685], ["Nb", 0.3591, 0.8063, 0.943], ["Nb", 0.704, 0.8217, 0.7084], ["Nb", 0.288, 0.673, 0.7142], ["O", 0.868, 0.5059, 0.9217], ["O", 0.4898, 0.4989, 0.5887], ["O", 0.0592, 0.3623, 0.6374], ["O", 0.8427, 0.6883, 0.5883], ["O", 0.1764, 0.2053, 0.9223], ["O", 0.1827, 0.3496, 0.5877], ["O", 0.3438, 0.3692, 0.6827], ["O", 0.1407, 0.6613, 0.7298], ["O", 0.6836, 0.8292, 0.9674], ["Nb", 0.3378, 0.3059, 0.6152], ["Nb", 0.7103, 0.2098, 0.6138], ["O", 0.7139, 0.8677, 0.7449], ["O", 0.3386, 0.9868, 0.6367], ["Nb", 0.1129, 0.3858, 0.8278], ["O", 0.2097, 0.0552, 0.6799], ["O", 0.4717, 0.7981, 0.6334], ["Nb", 0.4477, 0.0633, 0.8125], ["O", 0.3417, 0.4932, 0.6303], ["O", 0.3569, 0.8246, 0.6869], ["O", 0.9702, 0.8094, 0.9241], ["Nb", 0.8171, 0.8313, 0.9404], ["O", 0.653, 0.8128, 0.5877], ["Nb", 0.546, 0.9311, 0.6711], ["O", 0.8487, 0.6848, 0.9667], ["O", 0.0356, 0.1815, 0.6823], ["O", 0.2614, 0.6003, 0.8177], ["Nb", 0.0078, 0.6701, 0.9396]]}, "definitions": "The barrier for holes is the channel's valence edge less the insulator's, and that for electrons is the insulator's conduction edge less the channel's. By our own rule, the glass's valence edge passes over one filled level for every 20 anions, which in oxides usually puts it 0.2 to 0.7 eV under the highest, and with nitrogen can put it further. Its conduction edge passes over up to as many empty levels that are spread over fewer than ten atoms.", "notes_on_the_results": {"known_limit": "Against 12 measured cases on GaN and SiC, ten of this method's conduction edges were within about 0.8 eV, as often high as low. MgO's was about 3 eV too low, and that of an oxide of Al and Ti 1.5 eV too high. So a change in the barrier for electrons between insulators was no better than predicting none. "}, "run_times": ["r²SCAN and HSE06 on the channel's crystal (8 atoms): 8 s on 16 vCPUs (Intel Xeon).", "melt, quench and vibrations of the glass with PET-MAD, 6 runs (98 atoms): 1,696 to 1,790 s each on 4 vCPUs (Intel Xeon).", "r²SCAN relaxation of the glass in the DFT code, 6 runs (98 atoms): 217 to 749 s each on 16 vCPUs (AMD EPYC, Intel Xeon).", "levels of the glass in the DFT code, once with HSE06 and twice with dielectric-dependent PBE0, 6 runs (98 atoms): 242 to 459 s each on 16 vCPUs (AMD EPYC).", "melt and quench of the insulator on the channel with PET-MAD, 10 runs (271 atoms): 663 to 1,273 s each on 16 vCPUs (AMD EPYC, Intel Xeon).", "r²SCAN relaxation of the stack in the DFT code, 10 runs (367 atoms): 228 to 812 s each on 16 vCPUs (AMD EPYC)."]}